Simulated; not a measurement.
{"formula": "SrCaTeSe", "space_group": "R3m", "property": "point defect", "of": {"defect": "Fe on Ca's site"}, "method": {"name": "r²SCAN+rVV10 supercell at one k-point, searched from several starting structures in PBEsol, corrected for its size, and set against HSE06's band edges", "program": "VASP 6.6.1, with our DFT code for the band edges and the permittivity, and pydefect 0.10.1 for the correction", "known_error": "Twenty-nine levels of Ti to Cu, nearly all in tetrahedral semiconductors, were 0.2 eV from measured ones on average, but both in gaps of over 3.5 eV were 0.8 too high; formation energies were 0.5 eV off for Schottky and Frenkel pairs, nearly all in halides, and a like calculation of neutral oxygen vacancies was 0.8 eV off."}, "notes": ["Charges from +2 to −2 were calculated, in a supercell of 48 atoms whose images lie 11.8 Å apart. There, at one mean-value k-point, away from Γ, VASP relaxed 31 defect structures with PBEsol, and then, with r²SCAN+rVV10, the best at each charge that the defect held. A relaxation stops, often at its first step in the second functional, once it is predicted to gain under 4 meV more in the first or 8 meV in the second, and that gain is counted. One that runs out of steps may have up to 50 meV left. The size correction (after Kumagai and Oba) uses a static permittivity of 10.8 to 10.9 by axis.", "Where Fe has a partly filled d or f shell, its levels are less sure, since r²SCAN misplaces such a shell.", "An electron that might trap itself beside it wasn't sought. Only the nearest neighbours are listed, so longer bonds may be left out. HSE06 often makes so wide a gap too narrow, by a few tenths of an eV or, in the widest, by over 2 eV, so levels may lie further from one edge or both than is given, and one just inside the true gap may be missed. The edges' error also passes into the formation energies of charged states, and of those with a shallow or localised carrier.", "The remaining notes are on the crystal's structure and ground state.", "The gap in r²SCAN+rVV10 is typically 20 to 30% too narrow, by our tests.", "With spin–orbit coupling a gap in r²SCAN+rVV10 is usually too narrow, so it needn't be nearer the real one than the gap without."], "caution": "Some of these results are doubtful; see the notes after them.", "values": {"host_band_gap_eV": 2.41, "stable_charges": [1, 0, -1], "transition_levels": [{"charges": "+1/0", "above_valence_band_eV": 0.49, "below_conduction_band_eV": 1.92}, {"charges": "0/-1", "above_valence_band_eV": 1.74, "below_conduction_band_eV": 0.67}], "formation_energy_with_fermi_level_at_valence_band_top_eV": {"+2": 1.1, "+1": 0.77, "0": 1.26, "-1": 3.0, "-2": 5.97}, "formation_energy_with_fermi_level_in_mid_gap_eV": 1.26, "growth_for_these_energies": {"favours_the_defect": "most", "chemical_potentials_from_elements_at_0_K_eV": {"Fe": 0.0, "Ca": -3.77}, "in_equilibrium_with": ["the phases into which the crystal would decompose, in its place", "solid CaSe from the Materials Project", "solid SrTe from the Materials Project", "solid FeTe from the Materials Project", "solid SrSe from the Materials Project"]}, "unpaired_electrons": {"+1": 5, "0": 4, "-1": 3}, "capture_of_a_carrier": {"charge_before": -1, "captures": "hole", "zero_phonon_line_eV": 1.74, "relaxation_energy_eV": 0.33, "mean_phonon_energy_meV": 19, "huang_rhys_factor": null, "classical_barrier_to_nonradiative_capture_eV": 1.5, "emission_peak_if_radiative_eV": 1.41, "emission_width_at_300_K_eV": 0.32}}, "structure": {"cell": {"a": 4.442, "c": 21.86}, "sites": [["Sr", "3a", 0, 0, 0], ["Ca", "3a", 0, 0, 0.4895], ["Te", "3a", 0, 0, 0.2401], ["Se", "3a", 0, 0, 0.7486]], "relaxed_in": "r²SCAN+rVV10", "starting_structure": "a calculated one from the Alexandria database"}, "ground_state": {"method": "r²SCAN+rVV10", "program": "our DFT code", "energy_above_hull_meV_per_atom": 42, "magnetic_order": "none"}, "notes_on_the_results": {"notes": ["Aligned by the mean electrostatic potential, HSE06's valence-band top lies 0.25 eV below r²SCAN+rVV10's, and its conduction-band bottom 0.17 eV above r²SCAN+rVV10's, whose gap is 1.98 eV with the supercell's settings. These values leave out spin–orbit coupling, which narrows the ground state's gap by 0.24 eV. Unless it is said below, a deep level stays put while those edges move, so its depth changes by that edge's shift.", "At a charge of 0, with four unpaired electrons and 95% of the atoms' spin on one Fe, it has 3 Te at 2.72 to 2.94 Å and 1 Se at 2.76 Å, where Ca had 3 Se at 3.04 Å and 3 Te at 3.15 Å (of which 2 Se are now 3.53 Å away), and lies 0.6 Å off the site. At a charge of −1, with three unpaired electrons and 99% of the atoms' spin on one Fe, it has 3 Te at 2.62 Å, where Ca had 3 Se at 3.04 Å and 3 Te at 3.15 Å (of which 3 Se are now 4.06 to 4.11 Å away), and lies 1.4 Å off the site. At a charge of +1, with five unpaired electrons and 86% of the atoms' spin on one Fe, it has 3 Te at 2.64 to 2.88 Å and 2 Se at 2.78 Å, where Ca had 3 Se at 3.04 Å and 3 Te at 3.15 Å (of which 1 Se is now 3.56 Å away), and lies 0.4 Å off the site.", "These energies put the crystal 42 meV per atom above its competing phases of other formulas, so it is taken as level with them, which narrows the chemical potentials' range or fixes them.", "At a charge of −1 the defect can capture a hole from the valence-band top, which frees 1.74 eV. The atoms then move, by 9.4 amu^½ Å in mass-weighted distance, and give 0.33 eV to phonons, so the emission peaks at 1.41 eV. Of that relaxation, 0.15 eV is the correction for the cell's size, mostly for the ions' polarisation beyond it. The motion and its forces are only those within the cell. By the forces that set off that motion, the phonons' mean energy is 19 meV, and so the Huang–Rhys factor is 17. That makes the band 0.19 eV wide at half its height in the cold, and 0.32 eV at 300 K. The two states' parabolas cross 1.5 eV up, which is the classical barrier to capture without light. Any error in HSE06's gap passes into these energies. Stiff modes rule the phonons' mean energy, and far softer ones the atoms' motion, so that Huang–Rhys factor can't be trusted. This isn't the light of a transition within Fe's own d or f shells, which wasn't calculated. In our tests in GaN, this method's emission peaks were 0.15 to 0.9 eV too low."]}, "run_times": {"this_property": ["Our DFT code, r²SCAN single point, 2 runs (4 atoms): 6 s (108 k-points) and 10 s (338 k-points) on 4 vCPUs (AMD EPYC).", "Our DFT code, r²SCAN single point with band energies, 2 runs (4 atoms, 108 k-points): 8 s (bands at 8 k-points) and 13 s (bands at 69 k-points) on 4 vCPUs (AMD EPYC).", "Our DFT code, HSE06 single point (4 atoms, 108 k-points): 14 s on 16 vCPUs (AMD EPYC).", "Our DFT code, r²SCAN single point with band energies (4 atoms, 196 k-points, bands at 4 k-points): 7 s on 4 vCPUs (AMD EPYC).", "Our DFT code, r²SCAN DFPT Γ-point phonons, permittivity and Born charges with their ground state (4 atoms, 108 k-points, further k-points of its own for the field's response): 47 s on 4 vCPUs (AMD EPYC).", "pydefect, finite-size charge corrections, 30 runs: 1 to 4 s each on 4 vCPUs, summing to 64 s.", "Its runs, timed or not, include those on the perfect crystal, and any on an element, but not those behind its hull of competing phases."]}}